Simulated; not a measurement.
{"formula": "Sr4N2BrCl", "space_group": "R-3m", "property": "effective masses", "method": {"name": "r²SCAN without spin–orbit coupling or phonons, as the bare bands' conductivity masses, averaged over each edge's carriers at 300 K", "program": "The DFT code and BoltzTraP2 26.3.1", "known_error": "We have no test on bands as narrow as its holes', whose masses depend strongly on the functional, and whose real carriers often hop as small polarons, while in our tests the electrons' masses of 12 semiconductors were 8% off HSE06's."}, "notes": ["A carrier's mass is the harmonic mean over directions.", "The distance to the next band is the least at one k-point, among the states within 0.1 eV of the edge.", "Coordinates of k are in the reciprocal axes of the conventional cell.", "The remaining notes are on the crystal's structure and ground state.", "The gap in r²SCAN is typically 20 to 30% too narrow, by our tests."], "caution": "Some of these results are doubtful; see the notes after them.", "structure": {"cell": {"a": 3.911, "c": 43.086}, "sites": [["Sr", "6c", 0, 0, 0.1163], ["Sr", "6c", 0, 0, 0.3876], ["N", "6c", 0, 0, 0.248], ["Br", "3a", 0, 0, 0], ["Cl", "3b", 0, 0, 0.5]], "relaxed_in": "r²SCAN", "starting_structure": "a calculated one from the Materials Project"}, "values": {"electron_mass_mₑ": 0.56, "electron_masses_by_direction_mₑ": {"in the ab plane": 0.55, "along c": 0.57}, "electron_density_of_states_mass_mₑ": 1.3, "effective_density_of_conduction_states_at_300_K_per_cm3": 3.7e+19, "conduction_bottom_at": "zone-boundary point k = (0, 0.5, 1)", "distance_to_the_next_conduction_band_eV": 0.5, "hole_mass_mₑ": 14, "hole_masses_by_direction_mₑ": {"in the ab plane": 10, "along c": 48}, "hole_density_of_states_mass_mₑ": 27, "effective_density_of_valence_states_at_300_K_per_cm3": 3.5e+21, "valence_top_at": "zone-boundary point k = (0, 0.5, 1)", "distance_to_the_next_valence_band_eV": 0.0}, "ground_state": {"method": "r²SCAN", "program": "dft", "energy_above_hull_meV_per_atom": 0, "magnetic_order": "none"}, "notes_on_the_results": {"notes": ["A check of the slopes at some points suggests that the interpolation makes the holes about 9% too heavy.", "The remaining notes are on the crystal's structure and ground state.", "Learned potentials relaxed some other structures of this formula and put them higher, and DFT didn't calculate them, so one may still be lower."]}, "run_times": {"this_property": ["r²SCAN single point with band energies, 2 runs (8 atoms, 64 k-points): 12 s (bands at 33 k-points) and 12 s (bands at 92 k-points) on 4 vCPUs (AMD EPYC).", "r²SCAN single point with band energies, 4 runs (8 atoms, 64 k-points): from 7 s (bands at 249 k-points) to 10 s (bands at 320 k-points) on 16 vCPUs (AMD EPYC), summing to 34 s.", "BoltzTraP2, band interpolation and Boltzmann transport (8 atoms, 8 bands, 545 irreducible k-points): 16 s on 4 vCPUs (Intel Xeon).", "Together these used 12 vCPU-minutes."]}}